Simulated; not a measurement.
{"property": "binding of a point defect to a dislocation", "host": "AlP", "host_structure": "zinc-blende", "dislocation": "30° Shockley partial", "burgers_vector": "1/6⟨112⟩, 2.24 Å long", "line": "⟨110⟩", "glide_plane": "{111}", "core": "Al core", "form": "glide set, with its core atoms paired along the line", "defect": "Fe in place of Al", "series": ["Substitutes for Al, and its vacancy, at the 30° Shockley partial (Al core) in AlP, by defect", "Fe in place of Al at the dislocations of AlP, by dislocation"], "definition": "The defect's energy in the perfect crystal less that at its best place found at the core, each over the same cell without it, so that a positive value means attraction. The defect is defined by the atoms added and removed, and may take any shape. The main value has the Fermi level 55% of the way up each method's own gap, which is about as near to the middle as the clean cores stay neutral in HSE06, and on each side the charge that HSE06 makes stable there, among those found. The cores' own bands keep their filling.", "cell": "A periodic cell of 576 atoms, 15.5 Å long along the line, has two straight dislocations of opposite sign, joined by a ribbon of intrinsic stacking fault. Each lies 19 Å from the nearest other, and the cell was strained to cancel its mean stress, except along the line. The two cores are chemically unlike, and can carry opposite charges, which shifts each one's electrostatic potential. One dislocation takes the defect.", "method": "Plane-wave PAW DFT in our DFT code, at 0 K, with no vibrations or spin–orbit coupling. Every run has a cutoff of 330 eV (the middle of its fade, and below the program's default for many elements) and Gaussian smearing of 0.01 eV. r²SCAN relaxed the structures, at its own lattice. The values in HSE06 and a dielectric-dependent r²SCAN hybrid (13.6% exact exchange, which is 1/ε∞ in r²SCAN) are single points on those. Each supercell's energy follows our DFT code's search for lower electronic states, magnetic ones included. The reference is a perfect supercell of 576 atoms with the same length along the line. Forces are under 0.02 eV/Å, at the k-point (¼, ¼, ¼). Charged cells have Kumagai and Oba's correction, with r²SCAN's static permittivity (a mean of 9.5), and the two cells are aligned by the potential at the atoms farthest from the cores. A charge counts only where our own test finds its carriers bound to the defect, and not spread through the cell or along a core. A carrier that only a hybrid's own relaxation would trap is missed.", "search": "At the core the learned potential PET-OMat made 62 relaxations, from unlike sites and from random leaps. At each charge of the main search another learned potential relaxed 42 starts. DFT relaxed 22 structures: the lowest of those and some sites picked for their strain or bonding, and at other charges its own lowest and some with a bond opened. The perfect crystal was searched likewise, with 3 in DFT.", "known_errors": "This kind of calculation missed its small check against measurements. In Si, r²SCAN binds neutral O 44% and neutral B 90% more strongly than measured, and neutral Au 53% more weakly, though measurements average over sites. A weaker check of sites, mostly against images of nitride alloys, passed with 9 of 10: in eight cases in GaN, AlN and diamond (four from one experiment) r²SCAN puts the solute on the observed side of the core, as its size alone would, and in GaN it picks the dislocation that gathers more Al, but not the one that gathers more Mg. Binding energies in other hosts, and the charge levels, are unchecked. In 15 repeats, a cell with 1.8 times the atoms changed r²SCAN's binding by 0.025 eV (3%) on average, and by up to 0.08 eV (20%) for a charged dopant in GaAs. In 5, a longer line changed it by 0.016 eV (1%) on average. In 29 random cases, two searches from different seeds, one twice as wide and neither with exchanges of atoms, gave main values within 0.05 eV in 25. For a vacancy and an interstitial in SiC they differed by 0.6 and 0.7 eV (19 and 66%). In 6 cases the energy at some charge differed by over 0.1 eV, so the other charges and the levels are less sure. On 67 bindings in 14 semiconductors, r²SCAN in VASP differed by 0.024 eV (2%) on average, and at most by 0.18 eV (43%), for Cu in InP. That leaves out five in which VASP ended in another spin state, and those in which it gave no value. In 58 tests of r²SCAN, PBEsol and RPBE on small cells, these settings gave forces within 0.5% of those at 600 eV with the default cores.", "doubts": ["A charged defect's binding here includes the electrostatic potential of a charged line, which depends on the distance to the other core, and in a real crystal on its screening.", "Some of these results are doubtful; see the notes after them."], "charge": {"at_the_core": 1, "in_the_perfect_crystal": -1}, "binding_energy_eV": {"r²SCAN": 1.06, "HSE06": 1.06, "dielectric-dependent r²SCAN hybrid": 1.08}, "agreement": "All find attraction. They span 0.02 eV, or 2% of their mean size.", "by_charge": {"+3": {"r²SCAN at the core": "leaves holes in a band", "r²SCAN in the perfect crystal": "not calculated"}, "+2": {"r²SCAN at the core": "3 P at 2.28–2.31 Å, 5.0 μB, but not stable while the clean core is neutral, so the core itself may hold these carriers", "r²SCAN in the perfect crystal": "not calculated"}, "+1": {"r²SCAN at the core": "3 P at 2.28–2.31 Å, 4.0 μB", "r²SCAN in the perfect crystal": "4 P at 2.34–2.35 Å, 4.0 μB", "binding_eV": {"r²SCAN": 1.98}}, "0": {"r²SCAN at the core": "3 P + 1 Al at 2.25–2.68 Å, 3.0 μB", "r²SCAN in the perfect crystal": "4 P at 2.35 Å, 5.0 μB", "binding_eV": {"r²SCAN": 0.71, "HSE06": 0.78}}, "−1": {"r²SCAN at the core": "4 P at 2.39–2.43 Å, 4.0 μB", "r²SCAN in the perfect crystal": "4 P at 2.36 Å, 4.0 μB", "binding_eV": {"r²SCAN": 0.07, "HSE06": 0.1}}}, "charge_levels": {"about": "Transitions between the charges that count, in eV above the perfect crystal's valence edge, so with no shallow, hydrogen-like ones. HSE06 has only the charges that r²SCAN makes stable, or nearly so, in or near its gap, at the core or in the crystal. The core's are given only within the window in which the clean core stays neutral, as judged by the clean array's bands and by opening a bond to trap two carriers. Here it's narrowed by a deeper trap, which separate runs found by relaxing a guest's charged form without the guest.", "r²SCAN": {"crystal's_gap": 1.92, "in_the_perfect_crystal": {"0/−1": 1.22}, "window": [1.04, 1.85], "at_the_core": {"+1/0": 1.25}, "binding_eV_with_the_Fermi_level_at_the_window's_ends": [0.92, 0.07]}, "HSE06": {"crystal's_gap": 2.28, "in_the_perfect_crystal": {"0/−1": 1.17}, "window": [1.26, 2.28], "at_the_core": {"+1/0": 1.62, "0/−1": 1.85}, "binding_eV_with_the_Fermi_level_at_the_window's_ends": [1.05, 0.1]}}, "by_place": {"about": "r²SCAN's binding at each unlike place that it relaxed, with the charge 0 there and in the perfect crystal.", "columns": ["x from the core's middle (Å)", "y", "the clean site's volume (% over the crystal's)", "nearest atoms", "binding (eV)"], "rows": [[0.1, 0.5, 4.0, "3 P + 1 Al at 2.25–2.68 Å, with 3 μB, for 5 in the crystal", 0.71], [0.2, 0.5, 3.0, "3 P + 1 Al at 2.25–2.70 Å, with 3 μB, for 5 in the crystal", 0.68], [1.8, -2.8, 4.5, "4 P at 2.38–2.42 Å", 0.22], [-1.0, 3.6, -2.4, "4 P at 2.30–2.35 Å", 0.16], [-0.9, 3.5, -4.9, "4 P at 2.32–2.38 Å", 0.09], [-9.5, -9.2, 0.1, "4 P at 2.35–2.36 Å", 0.0, "between the dislocations"]]}, "structures_in_r²SCAN": {"about": "Of the main states. Atoms are given in Å from the guest, with z along the line, and at the core y normal to {111}. The crystal's nearest neighbours are 2.37 Å apart. A Löwdin charge depends on its basis, and suits only a comparison of the two places.", "clean_core": {"period_ang": 7.75, "in_7.75_ang_of_line": {"rings_of_3_4_5_or_7_atoms": {"5": 3}, "atoms_without_their_four_usual_neighbours": {"Al bonded to 1 Al and 3 P": 2}}, "shortest_and_longest_bonds_ang": {"Al–P": [2.32, 2.46], "Al–Al": [2.59, 2.59]}, "least_and_greatest_bond_angle_deg": [87, 127]}, "at_the_core": {"ang_from_the_core's_middle": 0.6, "side": "the extra half-plane's (compressed)", "clean_site's_Voronoi_volume_percent_over_the_crystal's": 3.0, "clean_site's_neighbours": {"Al": 1, "P": 3}, "electron's_potential_energy_at_the_clean_site_over_the_far_atoms'_eV": 0.91, "nearest_atoms": "3 P at 2.28–2.31 Å", "ang_off_its_site": 0.44, "host_atoms_that_moved_over_0.3_bonds": 0, "Lowdin_charge_e": 0.97, "moment_added_to_the_cell_muB": 4.0, "guest's_Hirshfeld_moment_muB": 3.35, "charge_correction_eV": 0.09, "atoms": ["Fe 0.00 0.00 0.00", "P 2.00 -1.05 -0.32", "P 0.03 2.27 0.25", "P -1.96 -1.03 0.63", "Al 0.07 -0.02 -3.31", "Al -3.12 -0.24 -1.30", "Al 3.04 -0.22 1.74", "Al -1.10 3.03 -1.64", "Al 2.25 2.99 0.06", "Al 3.21 -0.24 -2.17", "Al -1.10 3.00 2.21", "Al 1.75 -3.42 -0.58", "Al -1.74 -3.38 0.93", "P -1.99 -1.05 -3.22", "Al -3.16 -0.24 2.50", "P -3.26 2.13 -1.49", "P 0.04 2.27 -3.58", "P 1.89 -1.01 3.67"]}, "in_the_perfect_crystal": {"nearest_atoms": "4 P at 2.36 Å", "ang_off_its_site": 0.0, "host_atoms_that_moved_over_0.3_bonds": 0, "Lowdin_charge_e": 0.98, "moment_added_to_the_cell_muB": 4.0, "guest's_Hirshfeld_moment_muB": 3.31, "charge_correction_eV": 0.08, "atoms": ["Fe 0.00 0.00 0.00", "P 1.12 -0.77 1.93", "P 1.10 -0.79 -1.93", "P -2.22 -0.79 -0.01", "P 0.01 2.36 0.01", "Al -3.33 -0.01 1.90", "Al 1.12 -3.12 1.93", "Al -1.10 3.15 -1.90", "Al 3.32 -0.01 -1.93", "Al 0.02 -0.01 3.85", "Al 0.02 -0.02 -3.85", "Al -2.24 -3.13 0.00", "Al 2.21 3.16 0.00", "Al 3.33 -0.01 1.95", "Al 1.12 -3.14 -1.95", "Al -1.10 3.16 1.91", "Al -3.35 -0.02 -1.92"]}}, "notes_on_the_results": {"doubts": ["In HSE06 the clean cell would itself take up charge at that Fermi level, so the neutral line isn't the true reference there."]}, "run_times": ["r²SCAN relaxation of the host alone in the dipole's cell, with a search for lower electronic states, in our DFT code (576 atoms): 26 s on one H100.", "a search of a defect's sites and shapes, with the learned potential PET-OMat, 2 runs (576 atoms): 216 to 238 s each on 16 vCPUs (AMD EPYC 9755).", "r²SCAN relaxation of the defect in the dipole's cell, with a search for lower electronic states, in our DFT code, 22 runs (576 atoms): 49 to 154 s each on one H100.", "relaxations with a learned potential, and not DFT, 8 runs (576 atoms): 2 to 9 s each on one shared H100.", "HSE06 single point of the defect in the dipole's cell, with a search for lower electronic states, in our DFT code, 4 runs (576 atoms): 187 to 277 s each on one H100.", "HSE06 single point of the host alone in the dipole's cell, with a search for lower electronic states, in our DFT code (576 atoms): 45 s on one H100.", "r²SCAN relaxation of carriers that the clean core traps, in the dipole's cell, with a search for lower electronic states, in our DFT code, 2 runs (576 atoms): 24 to 43 s each on one H100.", "HSE06 single point of carriers that the clean core traps, in the dipole's cell, with a search for lower electronic states, in our DFT code (576 atoms): 45 s on one H100.", "dielectric-dependent r²SCAN hybrid single point of the defect in the dipole's cell, with a search for lower electronic states, in our DFT code (576 atoms): 221 s on one H100.", "dielectric-dependent r²SCAN hybrid single point of the host alone in the dipole's cell, with a search for lower electronic states, in our DFT code (576 atoms): 65 s on one H100.", "r²SCAN relaxation of the host alone in the perfect supercell, with a search for lower electronic states, in our DFT code (576 atoms): 24 s on one H100.", "r²SCAN relaxation of the defect in the perfect supercell, with a search for lower electronic states, in our DFT code, 3 runs (576 atoms): 61 to 112 s each on one H100.", "HSE06 single point of the defect in the perfect supercell, with a search for lower electronic states, in our DFT code, 3 runs (576 atoms): 234 to 392 s each on one H100.", "HSE06 single point of the host alone in the perfect supercell, with a search for lower electronic states, in our DFT code (576 atoms): 44 s on one H100.", "dielectric-dependent r²SCAN hybrid single point of the defect in the perfect supercell, with a search for lower electronic states, in our DFT code (576 atoms): 370 s on one H100.", "dielectric-dependent r²SCAN hybrid single point of the host alone in the perfect supercell, with a search for lower electronic states, in our DFT code (576 atoms): 68 s on one H100."]}